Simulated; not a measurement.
{"formula": "C7H12Li2O11S", "space_group": "P-1", "property": "surface energy and band edges", "of": {"face": "(1 -1 0)", "termination": "O, with H at 0.28 Å beneath it as cut"}, "method": {"name": "r²SCAN+rVV10 on a slab, with HSE06 for the band edges that are marked so", "program": "dft", "known_error": "In our tests on ten faces, ionisation energies were on average 0.4 eV off in HSE06 and 0.8 in r²SCAN, and up to 1.1 and 1.7 too low (MgO), and seven faces' affinities 0.3 and 0.4 eV off on average, and up to 0.9 and 1.2; the surface energy is untested."}, "notes": ["Layers, chains or molecules can stay where the learned potential left them, with forces under the limit, so the outer atoms' moves are unsure.", "The slab is bare and stoichiometric. A learned potential (PET-OMat) chose its cut and starting positions, from which r²SCAN+rVV10 relaxed it, with its middle held. A reconstruction may have been missed.", "The remaining notes are on the crystal's structure and ground state.", "The gap in r²SCAN+rVV10 is typically 20 to 30% too narrow, by our tests."], "structure": {"cell": {"a": 7.455, "b": 7.765, "c": 11.476, "alpha": 100.93, "beta": 92.53, "gamma": 116.62}, "sites": [["Li", "2i", 0.0277, 0.4724, 0.1964], ["Li", "2i", 0.0408, 0.9047, 0.8504], ["H", "2i", 0.0873, 0.267, -0.0122], ["H", "2i", 0.1226, 0.4275, 0.6051], ["H", "2i", 0.2249, 0.6428, 0.9965], ["H", "2i", 0.2762, 0.3861, 0.0902], ["H", "2i", 0.2601, 0.0678, 0.7019], ["H", "2i", 0.3085, 0.5583, 0.8902], ["H", "2i", 0.3583, 0.0908, 1.0111], ["H", "2i", 0.407, 0.0066, 0.89], ["H", "2i", 0.36, 0.5626, 0.4131], ["H", "2i", 0.4328, 0.3262, 0.8874], ["H", "2i", 0.4945, 0.2568, 0.3888], ["H", "2i", 0.4829, 0.419, 0.7771], ["C", "2i", 0.0316, 0.2982, 0.4087], ["C", "2i", 0.1057, 0.8169, 0.4097], ["C", "2i", 0.1131, 0.8555, 0.5351], ["C", "2i", 0.248, 0.963, 0.3599], ["C", "2i", 0.2561, 0.0385, 0.6055], ["C", "2i", 0.3892, 0.1457, 0.4307], ["C", "2i", 0.3918, 0.1847, 0.5547], ["O", "2i", 0.0086, 0.2762, 0.2968], ["O", "2i", 0.0338, 0.3554, 0.6623], ["O", "2i", 0.0434, 0.8994, 0.1548], ["O", "2i", 0.1276, 0.3028, 0.0744], ["O", "2i", 0.1761, 0.4506, 0.4789], ["O", "2i", 0.2391, 0.7231, 0.1656], ["O", "2i", 0.219, 0.6178, 0.91], ["O", "2i", 0.3275, 0.0701, 0.9245], ["O", "2i", 0.4119, 0.0762, 0.1736], ["O", "2i", 0.4715, 0.4503, 0.8627], ["O", "2i", 0.4784, 0.6373, 0.3724], ["S", "2i", 0.2368, 0.9133, 0.2032]], "relaxed_in": "r²SCAN+rVV10", "starting_structure": "a measured one from the Crystallography Open Database", "slab": {"atoms": 198, "thickness_A": 19.3, "surface_cell": {"a": 8.0, "b": 11.48, "gamma": 103.0}}}, "values": {"surface_energy_J_per_m2": 0.26, "ionisation_energy_eV": 5.98, "electron_affinity_eV": 3.07, "ionisation_energy_hse06_eV": 6.46, "electron_affinity_hse06_eV": 2.72, "gap_at_face_eV": 2.91, "tensile_surface_stress_averaged_over_directions_N_per_m": 0.1, "outer_atoms_move_out_from_slab_middle_A": {"O": 0.04}}, "ground_state": {"method": "r²SCAN+rVV10", "program": "dft", "energy_above_hull_meV_per_atom": 97, "magnetic_order": "none"}, "notes_on_the_results": {"notes": ["The cut breaks 2.2 Li–O (1.90 Å) bonds per nm², besides 2.2 H···O (1.77 Å) hydrogen bonds, for the two new faces together.", "Another cut of this face gives 0.31 J/m².", "The remaining notes are on the crystal's structure and ground state.", "Its volume ends 6% smaller than in the measured structure from which it began. The calculation leaves out thermal and zero-point expansion."]}, "run_times": {"this_property": ["The learned potential PET-OMat, first guess at the structure, which DFT may not use (66 atoms): 28 s on 4 vCPUs (AMD EPYC).", "The learned potential PET-OMat, screening and relaxations of candidate slabs, 5 runs: from 9 s (at most 128 atoms) to 29 min (at most 200 atoms, 12 faces) on 16 vCPUs, summing to 40 min.", "r²SCAN+rVV10 relaxation in a fixed cell, 8 runs (cell with vacuum): from 23 s (66 atoms, 9 k-points, 9 steps) to 7.7 min (198 atoms, 6 k-points, 7 steps) on 16 vCPUs, summing to 15 min.", "r²SCAN+rVV10 single point, 15 runs: from 7 s (66 atoms, 24 k-points) to 53 s (198 atoms, 6 k-points, cell with vacuum) on 16 vCPUs, summing to 5.2 min.", "r²SCAN+rVV10 single point with band energies, 5 runs: from 6 s (66 atoms, 18 k-points, bands at 1 k-point) to 9.2 min (198 atoms, 6 k-points, bands at 17 k-points, cell with vacuum) on 16 vCPUs, summing to 12 min.", "HSE06 single point with band energies (66 atoms, 18 k-points, bands at 4 k-points): 55 s on 32 vCPUs (Intel Xeon).", "HSE06 single point, 4 runs (4 k-points, cell with vacuum): from 61 s (66 atoms) to 1.9 min (132 atoms) on 16 vCPUs, summing to 6.5 min.", "Together these used 22 vCPU-hours.", "These runs were for 4 cuts of its faces together."]}}